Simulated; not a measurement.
{"formula": "KB21H18", "space_group": "C2", "property": "elastic stiffness", "method": {"name": "r²SCAN, from the stresses under strains of about 1% with the atoms relaxed, at 0 K", "program": "dft", "known_error": "In our tests of r²SCAN on semiconductors and insulators without moments, the bulk modulus was typically 6% from the measured one (167 crystals), and the shear modulus 4%, mostly too high (57)."}, "notes": ["The constants are the independent ones, in Voigt's notation, with x along a and y in the plane of a and b.", "The first three moduli are a polycrystal's, as Hill's means of Reuss's and Voigt's bounds, and they give the sound speeds and the Debye temperature. The hydrostatic bulk modulus is a single crystal's, in the limit of zero pressure. The minimum conductivity is Cahill's estimate of what vibrations alone would carry in the same solid fully disordered, at high temperature, and isn't the crystal's.", "An elastically stable crystal can still have unstable vibrations.", "The remaining notes are on the crystal's structure and ground state.", "The gap in r²SCAN is typically 20 to 30% too narrow, by our tests."], "values": {"bulk_modulus_GPa": 9.7, "shear_modulus_GPa": 4.7, "young_modulus_GPa": 12.1, "poisson_ratio": 0.29, "elastically_stable": true, "elastic_constants_GPa": {"C11": 16.7, "C12": 4.2, "C13": 6.8, "C22": 17.9, "C23": 4.7, "C33": 24.5, "C44": 3.3, "C55": 3.1, "C66": 5.2, "C15": 0.2, "C25": 0.8, "C35": 2.3, "C46": 1.5}, "density_g_per_cm3": 1.25, "hydrostatic_bulk_modulus_GPa": 9.4, "bulk_modulus_bounds_GPa": [9.4, 10.1], "shear_modulus_bounds_GPa": [4.1, 5.2], "universal_anisotropy_index": 1.4, "bulk_over_shear_modulus": 2.08, "young_moduli_along_x_y_z_GPa": [14.2, 16.4, 19.8], "linear_compressibilities_along_x_y_z_per_TPa": [39.7, 41.4, 24.8], "longitudinal_sound_speed_km_per_s": 3.57, "transverse_sound_speed_km_per_s": 1.93, "mean_sound_speed_km_per_s": 2.15, "debye_temperature_K": 304, "minimum_lattice_thermal_conductivity_W_per_m_K": 0.93}, "structure": {"cell": {"a": 12.555, "b": 7.132, "c": 16.903, "beta": 95.56}, "sites": [["K", "2a", 0, -0.03, 0], ["K", "2b", 0, 0.2034, 0.5], ["B", "4c", 0.0197, 0.7564, 0.7096], ["B", "4c", 0.0359, 0.7834, 0.6093], ["B", "4c", 0.0477, 0.5541, 0.6532], ["B", "4c", 0.0717, 0.6978, 0.8393], ["B", "4c", 0.0984, 0.9474, 0.6796], ["B", "4c", 0.1187, 0.5752, 0.75], ["B", "4c", 0.1231, 0.465, 0.8456], ["B", "4c", 0.1332, 0.6286, 0.5805], ["B", "4c", 0.1513, 0.8218, 0.7663], ["B", "4c", 0.1606, 0.6372, 0.9205], ["B", "4c", 0.1632, 0.0997, 0.1755], ["B", "4c", 0.164, 0.8659, 0.5963], ["B", "4c", 0.1764, 0.8574, 0.8714], ["B", "4c", 0.1863, 0.494, 0.6608], ["B", "4c", 0.2087, 0.3362, 0.1821], ["B", "4c", 0.2104, 0.218, 0.0921], ["B", "4c", 0.2363, 0.4323, 0.791], ["B", "4c", 0.2382, 0.8984, 0.6876], ["B", "4c", 0.2402, 0.1916, 0.3678], ["B", "4c", 0.2425, 0.9818, 0.108], ["B", "4c", 0.2478, 0.1609, 0.2632], ["H", "4c", 0.0192, 0.4369, 0.3597], ["H", "4c", 0.018, 0.7298, 0.15], ["H", "4c", 0.0425, 0.8267, 0.4316], ["H", "4c", 0.0656, 0.7806, 0.2692], ["H", "4c", 0.067, 0.1039, 0.6845], ["H", "4c", 0.0658, 0.3371, 0.8565], ["H", "4c", 0.071, 0.0657, 0.1788], ["H", "4c", 0.1246, 0.629, 0.983], ["H", "4c", 0.1292, 0.5558, 0.5168], ["H", "4c", 0.1576, 0.005, 0.9], ["H", "4c", 0.1495, 0.2735, 0.0388], ["H", "4c", 0.1489, 0.4618, 0.1866], ["H", "4c", 0.1575, 0.1683, 0.3954], ["H", "4c", 0.1835, 0.9703, 0.5445], ["H", "4c", 0.2057, 0.8576, 0.0672], ["H", "4c", 0.1979, 0.5192, 0.3059], ["H", "4c", 0.2153, 0.3404, 0.6489], ["H", "4c", 0.2415, 0.7826, 0.2313]], "relaxed_in": "r²SCAN", "starting_structure": "a measured one from the Crystallography Open Database"}, "ground_state": {"method": "r²SCAN", "program": "dft", "energy_above_hull_meV_per_atom": 0, "magnetic_order": "none"}, "run_times": {"this_property": ["r²SCAN relaxation in a fixed cell for the elastic constants, 9 runs (80 atoms, 30 k-points): from 27 s (1 step) to 1.7 min (6 steps) on 16 vCPUs (AMD EPYC), summing to 11 min."]}}